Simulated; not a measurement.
{"formula": "SnSe2", "space_group": "P-3m1", "property": "core-level shift in X-ray photoemission", "of": {"line": "Se 3d", "reference": "2H-NbSe₂, in space group 194"}, "method": {"name": "r²SCAN without spin–orbit coupling, with a core electron taken out of one atom in a supercell of 54 atoms, and the valence electrons relaxed (ΔSCF). Our own script subtracts the reference crystal's result", "program": "VASP 6.6.1, with our DFT code and pydefect 0.10.1 for a charged supercell's images", "known_error": "In our tests on 31 lines of mostly covalent crystals with a gap and no oxygen or halogen, it missed the measured shifts by 0.3 eV on average, usually too high, and by about 0.9 in diamond, AlN and ZnS, while in ionic oxides most shifts were about 1 eV too high."}, "notes": ["The hole leaves the supercell charged. The screening part includes a correction of +0.19 eV for its periodic images, with the electrons' permittivity of 7.6 to 10.0 that our DFT code gives in r²SCAN.", "Counted from the valence band's top, as the known error's measurements of such crystals are too, a shift tells as much of that top as of the atom's charge. Counted from the Fermi level, as most spectra are, the line would lie higher by up to that top's real distance from the conduction band. The top is r²SCAN's, whose error differs between kinds of state, so a small shift between two crystals with unlike tops may be the functional's.", "A positive shift is a higher binding energy than the reference's. The initial-state part is from the level's depth in the ground state, and the screening part is positive where the hole is screened less well than in the reference. Satellites, vibrations and surfaces are left out.", "The level's depth is from the crystal's own cell, and the screening part from two runs of the supercell with the same settings, with the hole and without. There the hole's atom is a species of its own, and the others may have softer PAW files.", "The reference was calculated at its measured structure."], "caution": "The crystal's structure or ground state is in some doubt; see the notes after the results.", "values": {"binding_energy_from_the_valence_band_top_eV": 52.85, "binding_energy_shift_eV": -0.25, "initial_state_part_eV": -0.5, "screening_part_eV": 0.25, "counted_from": "the valence band's top", "reference_counted_from": "the Fermi level"}, "structure": {"cell": {"a": 3.825, "c": 6.232}, "sites": [["Sn", "1a", 0, 0, 0], ["Se", "2d", "1/3", "2/3", 0.2529]], "relaxed_in": "r²SCAN+rVV10", "starting_structure": "a measured one from the Crystallography Open Database"}, "ground_state": {"method": "r²SCAN+rVV10", "program": "our DFT code", "energy_above_hull_meV_per_atom": 0, "magnetic_order": "none"}, "notes_on_the_results": {"notes": ["The remaining notes are on the crystal's structure and ground state.", "At its size, the gap in r²SCAN+rVV10 is typically 20 to 40% too narrow, by our tests, and can be under half the real one."]}, "run_times": {"this_property": ["Our DFT code, r²SCAN DFPT permittivity and Born charges with their ground state (3 atoms, 450 k-points, 450-point k-mesh for the density and further k-points of its own for the field's response): 29 s on 4 vCPUs (AMD EPYC).", "pydefect, image-charge correction: 1 s on 4 vCPUs (Intel Xeon).", "Its runs, timed or not, include those on its reference."]}}